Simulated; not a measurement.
{"property": "core-level binding energies and their shifts (XPS)", "surface": "bare Rh(111)", "species": "SiMe3(NMe2) ((dimethylamino)trimethylsilane), adsorbed whole. Its N is bonded to 1 Rh of the surface.", "structure_from": "r²SCAN+rVV10 in our DFT code relaxed it, after a search with a learned potential. It's the lowest structure found in which the adsorbate stays whole, and its reactions, which may lead lower, weren't searched for. In that functional it lies at -1.54 eV from the clean slab and the free adsorbate.", "series": ["Core levels after adsorption of trimethylsilyl compounds, Me3SiX, on bare Rh(111), changing the group X", "Core levels after adsorption of SiMe3(NMe2) on the close-packed faces of bare metals, changing the metal"], "slab": "The slab was cut from the bulk crystal, with 4 atomic layers. The lowest 2 are held at the bulk's places. Here its cell has 64 Rh, Si, 5 C, 15 H and N in all, on 0.99 nm², which makes 1.01 of the added species per nm².", "definition": "A binding energy is the energy that takes one electron out of that atom's core shell, with the other electrons relaxed and the nuclei held, as in the main line of an X-ray photoelectron spectrum (XPS). It counts from the Fermi level. For a shift from a gas, the clean face's work function is added. A shift is this line less the other, so that a positive one is a higher binding energy. Its initial-state part is the change in the depth of the shell's Kohn–Sham level without a hole, and its final-state part is the rest, which is negative where the hole is better screened. Satellites, multiplets and vibrations are left out.", "method": "Plane-wave PAW DFT in VASP 6.6.1, in r²SCAN, RPBE and PBEsol, all on that one structure, with a cutoff of 450 eV, real-space projectors, Gaussian smearing of 0.15 eV, a Γ-centred 3×3 mesh, and the Coulomb kernel cut off across the vacuum. The PAW files are Rh, Si_GW, C, H and N_GW. Each energy is the difference of two self-consistent total energies, with and without the hole (ΔSCF). The hole is spherical and has no spin, and the rest of the core is frozen. The runs have no spin. The electron goes to the Fermi level. Our own classical correction, for a charge and its mirror image with the calculated dipole, takes out the repulsion of the hole's periodic images. Charges are Bader's, from critic2, and count the hole's own. They're only a rough guide to a shift, since a hole makes its atom's basin swell, and the border between two atoms of one element moves easily. So a species' gain of Bader electrons overstates what the hole draws from the slab, most of all where its atom is bonded to the surface. A bond here is a distance within about 0.4 Å of the sum of two covalent radii.", "scale": "The calculation gives only differences, so each functional is made to match one measured line of each element, which no shift depends on: Si 2p3/2 at 107.1 eV in SiH4 gas (our estimate from the 107.3 eV that Ozaki et al., 2016 give for Si 2p, which we take for the doublet's centre); N 1s at 405.52 eV in NH3 gas (as given by Jana and Herbert, 2023); C 1s at 290.84 eV in CH4 gas (as given by Wang and Chong, 2025); Rh 3d5/2 at 307.2 eV from the Fermi level in rhodium (as given by the X-Ray Data Booklet).", "known_errors": "Our lab check was on faces of metals, clean and with atoms or small molecules. r²SCAN missed 19 measured shifts of the substrate's own top atoms by 0.07 eV on average, or 20% of their mean size (RPBE by 0.06 eV and PBEsol by 0.06 eV), and by 0.1 at most, and had the right sign in 15 of the 15 of 0.2 eV or more. It missed 34 binding energies by 0.20 eV on average, or 0.05% (RPBE by 0.26 eV and PBEsol by 0.27 eV), and by 0.7 at most. In a change of those from one species or surface to another it missed by 0.29 eV, or 23% of the changes' mean size. That met our own marks. It had no case like this one, with such a species on this sort of substrate, so these values' errors may be larger. On the molecules by which we chose the PAW files, r²SCAN's shifts differed on average from those of all-electron PySCF, whose whole core relaxes, by 0.18 eV for Si (7%; 6 molecules; 0.11 eV in the final-state part alone), 0.04 eV for N (1%; 8 molecules; 0.02 eV in the final-state part alone) and 0.05 eV for C (1%; 10 molecules; 0.03 eV in the final-state part alone). No all-electron calculation has tested the frozen core of Rh. In tests on Al, Cu or Ru, a line moved by 0.02 eV on average and 0.07 at most with the holes twice as far apart, at the same coverage (6 holes, in PBEsol); by 0.01 eV on average and 0.02 at most with a finer k-mesh (6 holes, in PBEsol); by 0.04 eV on average and 0.14 at most with a cutoff of 600 eV and exact projectors (6 holes, in r²SCAN). At the top of a tall species the holes' distance moved one by 0.11 eV. No thicker slab of a metal was tested. No shift of a surface species from a free molecule was checked against measurements, and such a one also has the error of the face's vacuum level. The lines are for this coverage, and include the field of the species in the other cells. In three PBEsol tests outside metals, a quarter of the coverage moved a line by 0.14 to 0.37 eV, or 14 to 27% of the species' change to the vacuum level. A line also depends on its structure: bonds 0.02 Å shorter moved one molecule's Hf 4f by 0.22 eV.", "substrate": {"about": "Its own lines are of a hole in a supercell of 64 atoms of the bulk crystal, at the slab's calculated lattice. The scales' crystals have lattices of their own, so even a pure metal's line can differ a little from the one that sets its scale.", "binding_energy_eV": {"Rh 3d5/2": {"r²SCAN": 307.22, "RPBE": 307.22, "PBEsol": 307.22}}, "clean_face's_work_function_eV": {"r²SCAN": 5.14, "RPBE": 4.97, "PBEsol": 5.29}, "work_function_with_the_species_in_r²SCAN_eV": 3.65}, "lines": [{"line": "Si 2p3/2", "atom": "Si1", "which_is": "Si in SiMe3(NMe2), bonded to N and 3 C", "atoms_like_it_with_itself": 1, "bond_lengths_ang": {"N": [1.83], "C": [1.86, 1.86, 1.88]}, "height_over_the_clean_face's_outermost_heavy_atom_ang": 3.4, "doubt": "With a hole in every cell the work function is under 2 eV, so the species probably draws too many electrons. In one such test, putting the holes twice as far apart cut those by 30%, and the line by 0.11 eV.", "binding_energy_eV": {"r²SCAN": 101.03, "RPBE": 100.98, "PBEsol": 100.86}, "shifts": [{"from": "free SiMe3(NMe2)'s Si bonded to N and 3 C", "eV": {"r²SCAN": 0.31, "RPBE": 0.16, "PBEsol": 0.29}, "initial-state_part_in_r²SCAN_eV": 2.08, "final-state_part_in_r²SCAN_eV": -1.77}], "in_r²SCAN": {"bader_charge_without_and_with_the_hole_e": [2.84, 2.02], "species'_gain_of_bader_electrons_with_the_hole": 0.42, "correction_for_the_hole's_images_already_included_eV": -0.11}}, {"line": "N 1s", "atom": "N2", "which_is": "N in SiMe3(NMe2), bonded to 2 C and Si, and to Rh of the surface", "atoms_like_it_with_itself": 1, "bond_lengths_ang": {"C": [1.48, 1.48], "Si": [1.83], "surface Rh": [2.25]}, "height_over_the_clean_face's_outermost_heavy_atom_ang": 2.4, "binding_energy_eV": {"r²SCAN": 399.26, "RPBE": 399.26, "PBEsol": 399.31}, "shifts": [{"from": "free SiMe3(NMe2)'s N bonded to 2 C and Si", "eV": {"r²SCAN": 0.66, "RPBE": 0.53, "PBEsol": 0.71}, "initial-state_part_in_r²SCAN_eV": 3.28, "final-state_part_in_r²SCAN_eV": -2.62}], "in_r²SCAN": {"bader_charge_without_and_with_the_hole_e": [-1.38, -1.28], "species'_gain_of_bader_electrons_with_the_hole": 0.47, "correction_for_the_hole's_images_already_included_eV": -0.05}}, {"line": "C 1s", "atom": "C3", "which_is": "C in SiMe3(NMe2), bonded to 3 H and N", "atoms_like_it_with_itself": 2, "bond_lengths_ang": {"H": [1.09, 1.1, 1.1], "N": [1.48]}, "height_over_the_clean_face's_outermost_heavy_atom_ang": 2.8, "binding_energy_eV": {"r²SCAN": 285.41, "RPBE": 285.35, "PBEsol": 285.24}, "shifts": [{"from": "free SiMe3(NMe2)'s C bonded to 3 H and N", "eV": {"r²SCAN": -0.62, "RPBE": -0.77, "PBEsol": -0.61}, "initial-state_part_in_r²SCAN_eV": 1.9, "final-state_part_in_r²SCAN_eV": -2.52}], "in_r²SCAN": {"bader_charge_without_and_with_the_hole_e": [0.31, -0.8], "species'_gain_of_bader_electrons_with_the_hole": 0.44, "correction_for_the_hole's_images_already_included_eV": -0.04}}, {"line": "C 1s", "atom": "C4", "which_is": "C in SiMe3(NMe2), bonded to 3 H and Si", "atoms_like_it_with_itself": 3, "bond_lengths_ang": {"H": [1.09, 1.1, 1.1], "Si": [1.86]}, "height_over_the_clean_face's_outermost_heavy_atom_ang": 3.1, "binding_energy_eV": {"r²SCAN": 284.0, "RPBE": 284.0, "PBEsol": 283.89}, "shifts": [{"from": "free SiMe3(NMe2)'s C bonded to 3 H and Si", "eV": {"r²SCAN": -0.54, "RPBE": -0.69, "PBEsol": -0.56}, "initial-state_part_in_r²SCAN_eV": 1.67, "final-state_part_in_r²SCAN_eV": -2.21}], "in_r²SCAN": {"bader_charge_without_and_with_the_hole_e": [-0.79, -1.45], "species'_gain_of_bader_electrons_with_the_hole": 0.39, "range_of_the_like_atoms'_initial-state_shifts_from_this_one_eV": [0.0, 0.07], "correction_for_the_hole's_images_already_included_eV": -0.08}}, {"line": "Rh 3d5/2", "atom": "Rh5", "which_is": "surface Rh bonded to 9 Rh, and to N of the species", "atoms_like_it_with_itself": 1, "bond_lengths_ang": {"Rh": "2.70 to 2.80", "species N": [2.25]}, "height_over_the_clean_face's_outermost_heavy_atom_ang": 0.2, "binding_energy_eV": {"r²SCAN": 307.03, "RPBE": 306.99, "PBEsol": 307.0}, "shifts": [{"from": "the substrate's own line", "eV": {"r²SCAN": -0.19, "RPBE": -0.23, "PBEsol": -0.22}, "initial-state_part_in_r²SCAN_eV": -0.32, "final-state_part_in_r²SCAN_eV": 0.13}], "in_r²SCAN": {"bader_charge_without_and_with_the_hole_e": [0.09, -0.03], "correction_for_the_hole's_images_already_included_eV": 0.0}}], "agreement_of_the_functionals": {"shifts_whose_sign_they_agree_on": 5, "shifts_whose_sign_they_disagree_on": 0, "their_mean_span": "0.14 eV, or 29% of the shifts' mean size"}, "clean_face's_top_atoms'_binding_energies_in_r²SCAN_eV": ["Rh bonded to 9 Rh, 0.0 Å deep: 306.79", "Rh bonded to 12 Rh, 2.2 Å deep: 307.41"], "structure": {"about": "In Å, with z along the outward normal. The atoms with lines are numbered, and the rest of the species and the slab's nearest atoms follow.", "cell_ang": [[10.714, 0.0, 0.0], [-5.357, 9.279, 0.0], [0.0, 0.0, 23.0]], "atoms": ["Si1 0.00 0.00 0.00", "N2 -1.34 0.78 -0.97", "C3 -2.63 0.15 -0.60", "C4 0.08 -1.83 -0.29", "Rh5 -1.09 0.63 -3.20", "C -0.41 0.25 1.81", "H -1.35 -0.22 2.12", "H 0.39 -0.21 2.40", "H -0.45 1.30 2.11", "H 0.66 -2.28 0.52", "H 0.62 -2.10 -1.22", "H -0.89 -2.33 -0.32", "C 1.63 0.83 -0.31", "H 2.14 0.48 -1.22", "H 2.31 0.56 0.52", "H 1.58 1.92 -0.36", "C -1.43 2.21 -0.60", "H -2.63 -0.91 -0.86", "H -3.45 0.64 -1.15", "H -2.84 0.28 0.47", "H -0.51 2.74 -0.86", "H -1.65 2.32 0.47", "H -2.27 2.68 -1.16", "Rh 0.27 -1.70 -3.41", "Rh 1.61 0.63 -3.41", "Rh -2.43 2.96 -3.43", "Rh -3.78 0.63 -3.43", "Rh 0.27 2.96 -3.43", "Rh -2.43 -1.71 -3.43", "Rh -2.40 1.39 -5.56", "Rh -1.08 -0.91 -5.54", "Rh 0.25 1.39 -5.54", "Rh -3.76 5.27 -3.43", "Rh -6.44 0.63 -3.43", "Rh -2.41 7.58 -3.42", "Rh -1.08 -4.02 -3.43", "Rh -2.41 -6.32 -3.43"]}, "run_times": ["the ground state of a slab in VASP, in PBEsol and then RPBE and then r²SCAN (86 atoms): 1,483 s on 16 vCPUs (Intel Xeon).", "a core hole of a slab in VASP, in PBEsol and then RPBE and then r²SCAN, 5 runs (86 atoms): 1,735 to 2,325 s each on 16 vCPUs (AMD EPYC, Intel Xeon)."]}